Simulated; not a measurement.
{"formula": "Sc3Ru3Ge2As", "space_group": "P-62m", "property": "optical response and colour of a metal", "method": {"name": "r²SCAN", "program": "dft", "known_error": "In our tests on 21 metals, its reflectance near 633 nm missed the measured one by 4 percentage points in the median, but by 19 to 28 in copper, TiN and AuAl₂, and in an earlier test by 38 in VN."}, "notes": ["The spectrum is that of independent particles, without local fields or spin–orbit coupling. The free electrons' damping isn't calculated, but taken as 0.1 eV. The transitions between bands are smeared by 0.1 eV, and their lifetimes, which would smooth peaks and dips, are left out.", "A reflectance is a flat surface's at normal incidence, and the colour is that of its mirror reflection in daylight. They and ε are means over polarisations. The film is free-standing and has that mean ε, and the sunlight is AM1.5G. The sphere is far smaller than the wavelength, and a value for a range is a mean over photon energy. The dip is the lowest clear local minimum from 390 to 750 nm, and its place is only rough.", "The lowest plasmon is taken as the first energy at which ε₁ rises through zero with an ε₂ under 2, or under 5 if that zero is sharp. The strongest peak of energy loss can lie far higher. Over 8 eV ε₁ often grazes zero, so the plasmon can be many eV wide, and another zero could have counted. Its energy hasn't been tested against measurement."], "caution": "Some of these results are doubtful; see the notes after them.", "structure": {"cell": {"a": 6.863, "c": 3.574}, "sites": [["Sc", "3f", 0.405, 0, 0], ["Ru", "3g", 0.7538, 0, 0.5], ["Ge", "2d", "1/3", "2/3", 0.5], ["As", "1a", 0, 0, 0]], "relaxed_in": "r²SCAN", "starting_structure": "a calculated one from the Open Quantum Materials Database"}, "values": {"unscreened_plasma_energy_of_free_electrons_eV": 4.01, "least_unscreened_plasma_energy_over_polarisations_eV": 1.17, "polarisation_of_plasmon_and_onset": "along c", "lowest_plasmon_eV": 18.92, "interband_onset_eV": null, "reflectance_percent": {"450 nm": 48, "550 nm": 46, "633 nm": 48, "650 nm": 47}, "permittivity_at_633_nm": {"ε1": 11, "ε2": 18}, "dip_in_reflectance": {"wavelength_nm": 530, "reflectance_percent": 46}, "interband_ε2": {"0.5 eV": 7.8, "0.75 eV": 7.3, "1 eV": 14, "1.25 eV": 18, "1.5 eV": 20, "2 eV": 19, "3 eV": 22, "5 eV": 8.8}, "colour_CIELAB": {"L*": 74, "a*": 2, "b*": -2, "C*": 3}, "sunlight_absorbed_by_an_opaque_piece_percent": 47, "daylight_through_a_10_nm_film_percent": 24, "width_of_hyperbolic_range_eV": 1.06, "absorption_of_a_small_sphere_in_water_um2_per_um3": {"400 to 700 nm": 11, "700 to 1350 nm": 5.2}, "mean_interband_ε2_from_800_to_2500_nm": 13}, "ground_state": {"method": "r²SCAN", "program": "dft", "energy_above_hull_meV_per_atom": 76, "magnetic_order": "none"}, "notes_on_the_results": {"notes": ["The free electrons' plasma energy is 4.01 eV (1.2 across c and 6.7 along c). The plasmon is given for light polarised along c, where the crystal conducts best. That polarisation's ε₁ first rises through zero at 1.64 eV, but with an ε₂ of 10 that is too damped to count as a plasmon. The lowest zero that is sharp, or has little loss, is the plasmon at 18.92 eV.", "Up to 8 eV, the mean ε₂ of the transitions between bands has local peaks of 20 at 1.6 eV and 23 at 3.1 eV. For light polarised along c, the ε₂ of the transitions between bands is already over 1 at 0.3 eV, the lowest energy that is looked at, so no onset is given. A clear window, in which it stays under 1 just above the plasmon, is looked for only where the plasmon lies under 5 eV.", "At 633 nm, depending on the polarisation, it reflects 50% across c and 44% along c, a contrast of 6 points.", "The absorption of a small sphere of it in water has no strong, clear peak between 0.5 and 5 eV, but rises to 57 μm² per μm³ by 5 eV. The sphere's plasmon needs ε₁ near −3.5 and a small ε₂.", "From 0.32 eV to 1.38 eV the crystal is hyperbolic: ε₁ is negative for one polarisation and positive for another, and in both larger in size than ε₂. The loss matters least at 0.68 eV, where ε is 26 + 7.0i across c and −74 + 21i along c. Its lower end is set by the positive ε₁, and just beyond it ε is 20 + 21i across c. Its upper end is set by the positive ε₁, and just beyond it ε is 24 + 24i across c.", "Its free electrons move almost only along one direction. Such a metal often opens a gap by a Peierls distortion, which needs a larger cell or less symmetry than the relaxation allows."]}, "run_times": {"this_property": ["r²SCAN single point with independent-particle optics (9 atoms, 588 k-points, 139 bands, k·p interpolation between the k-points): 2.3 min on 4 vCPUs (AMD EPYC)."]}}